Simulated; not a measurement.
{"formula": "BaMg2N2", "space_group": "P-3m1", "property": "refractive index and optical absorption", "method": {"name": "r²SCAN by independent particles, moved to HSE06's gap, without excitons, local fields, phonons or spin–orbit coupling", "program": "dft", "known_error": "In our tests on 54 crystals with direct gaps over 1.2 eV, it missed the refractive index measured below the gap by 3% on average, while Abbe numbers were about a quarter too high, and absorption near the edge was often only half the measured."}, "notes": ["The onsets share the error of HSE06's gap. In our tests on 150 semiconductors to which it gave 1 to 4 eV, HSE06 missed the measured gap by 0.3 eV on average, and was up to about 1 eV too narrow in ionic ones.", "The remaining notes are on the crystal's structure and ground state.", "The gap in r²SCAN is typically 20 to 30% too narrow, by our tests."], "structure": {"cell": {"a": 3.679, "c": 6.701}, "sites": [["Ba", "1a", 0, 0, 0], ["Mg", "2d", "1/3", "2/3", 0.3775], ["N", "2d", "1/3", "2/3", 0.7057]], "relaxed_in": "r²SCAN", "starting_structure": "a calculated one from the Open Quantum Materials Database"}, "values": {"refractive_index_at_long_wavelengths": 2.38, "electronic_permittivity": 5.67, "refractive_index_at_589_nm": 2.67, "refractive_index_at_589_nm_by_polarisation": {"across c": 2.61, "along c": 2.78}, "birefringence_at_long_wavelengths": 0.108, "birefringence_at_589_nm": 0.173, "abbe_number": null, "onset_of_direct_absorption_at_1_per_μm_eV": 2.3, "onset_above_band_gap_eV": 0.36, "onset_of_direct_absorption_at_10_per_μm_eV": 2.52, "direct_absorption_at_589_nm_per_μm": 0, "efficiency_of_an_ideal_solar_cell_0.5_μm_thick_by_direct_absorption_percent": 13.3}, "ground_state": {"method": "r²SCAN", "program": "dft", "energy_above_hull_meV_per_atom": 79, "magnetic_order": "none"}, "notes_on_the_results": {"notes": ["Every transition is moved up by 0.65 eV, which makes the least direct gap 2.29 eV, as in HSE06. The band gap in HSE06 is 1.94 eV, and without phonons nothing is absorbed between the two.", "The transition across r²SCAN's least direct gap, at L, is weak: its Kane energy 2|p|²/m is 0.61 eV, as a mean over polarisations (0.22 across c and 1.4 along c). No transition at that point up to 3.0 eV higher has a mean Kane energy of 1 eV.", "The polarisations' onsets lie close together: their spread, from where one reaches 1 per μm to where all do, is 0.04 eV.", "Up to 9 eV, the mean ε₂, smoothed by 0.1 eV, has peaks of 3.8 at 3.6 eV, 5.6 at 5.5 eV, 6.6 at 6.7 eV and 6.6 at 8.5 eV.", "The mean index rises by 0.3033 from 656 to 486 nm, for an Abbe number of 5.5, which doesn't count, since the crystal absorbs at or near those wavelengths.", "Sunlight (AM1.5G) offers 16.0 mA/cm² above the band gap of 1.94 eV, of which a film 500 nm thick on a mirror, with no reflection at its front, absorbs 8.9 by direct transitions. With only the radiative loss of a perfect absorber with that gap, a film's efficiency would be 13.3%. With so indirect a gap a real film also absorbs with a phonon's help, as silicon does, and could be far more efficient."]}, "run_times": {"this_property": ["HSE06 single point with band energies (5 atoms, 243 k-points, bands at 5 k-points): 14 s on 16 vCPUs (AMD EPYC).", "r²SCAN single point with independent-particle optics (5 atoms, 243 k-points, 42 bands, k·p interpolation between the k-points): 16 s on 4 vCPUs (AMD EPYC).", "r²SCAN single point with independent-particle optics (5 atoms, 243 k-points, 1 k-point for the optics, 14 empty bands): 5 s on 4 vCPUs (AMD EPYC).", "Together these used 5.1 vCPU-minutes."]}}